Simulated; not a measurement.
{"material": "amorphous Si₅₉B₂₃Al₁₃Zr₅ oxynitride with 58% N", "family": "silicate glasses and oxynitrides", "design": {"base": "Si", "second": "Al", "second_percent": 13, "third": "Zr", "third_percent": 5, "fourth": "B", "fourth_percent": 23, "nitrogen": 58}, "nominal_atomic_percent": {"Al": 5.39, "B": 9.54, "N": 33.94, "O": 24.58, "Si": 24.47, "Zr": 2.07}, "method": "One cell of this glass, which learned potentials quenched from the melt and DFT then relaxed. One cell's values scatter about the glass's. Springs kept the hot anions from pairing. So fast a quench leaves more disorder than a real glass has, and the composition may really crystallise or unmix. VASP then calculated the cells in r²SCAN+rVV10 at one k-point, without spin. A cell counts as relaxed if no force is over 0.15 eV/Å. A learned potential proposes how the ions follow a strain or a field, and directions in which it slides are pinned. That can leave one cell's modulus a fifth too high. The moduli are Voigt's averages, an upper bound. Neighbours are counted within 1.32 times the cation's usual distance to its three nearest anions, and their means are over the cations. The mean bond length averages each kind of bond's median. The formation energy is from the elements' crystals and molecules, whose runs had their own cutoff and k-meshes, with no correction. The electrons' responses are plain r²SCAN's. The spectrum is of independent electrons on a finer mesh, with the empty bands raised by HSE06's shift. Tauc's line is fitted where α is 30,000 to 200,000 per cm, and no gap is given where it ends well below the cells' lowest transitions. The index is at 633 nm, from ε∞ in a finite field, with that spectrum's dispersion.", "check_against_measurements": {"summary": "Against measurements on dense films and bulk glasses of oxides and oxynitrides, this method's mean error, and its root-mean-square error in a change, were: density 1% low and 5% (45 cases); Young's modulus 18% low and 21% (29 cases); index 1% high and 3% (34 cases); dielectric constant κ 3% low and 37% (76 cases); Tauc gap 13% low and 23% (31 cases, and 1 with no value). Over amorphous materials of all sorts, they were 1% high and 2% for 50 bond lengths, and 1% high and 13% for 53 coordination numbers. No formation energy or thermal conductivity was compared.", "properties": {"density": {"bar": "met", "least_change_taken_as_resolved": "12%"}, "Young's modulus": {"bar": "missed, with an error in a change of 21% (23% among films), against a bar of 11% and 64% for predicting no change", "least_change_taken_as_resolved": "26%"}, "refractive index": {"bar": "missed, with an error in a change of 4.1% among films, against a bar of 3.5% and 19% for predicting no change", "least_change_taken_as_resolved": "7%"}, "dielectric constant κ": {"bar": "missed, with an error in a change of 37% (45% among films), against a bar of 15% and 90% for predicting no change", "least_change_taken_as_resolved": "57%"}, "Tauc gap": {"bar": "missed, with an error in a change of 23%, against a bar of 9% and 39% for predicting no change", "least_change_taken_as_resolved": "26%"}, "mean bond length": {"bar": "missed, with an error in a change of 2.7% among films, against a bar of 2% and 22% for predicting no change", "least_change_taken_as_resolved": "4%"}, "mean coordination number": {"bar": "missed, with an error in a change of 13% (15% among films), against a bar of 10% and 69% for predicting no change", "least_change_taken_as_resolved": "17%"}}}, "caution": "Some of these results are doubtful; see the notes after them.", "atoms_in_the_cell": {"Al": 6, "B": 10, "N": 34, "O": 25, "Si": 24, "Zr": 2}, "density_g_per_cm3": 2.792, "youngs_modulus_gpa": 152.756, "mean_coordination": 3.833, "mean_bond_length_angstrom": 1.697, "formation_energy_ev_per_atom": -1.783, "bulk_modulus_gpa": 111.102, "shear_modulus_gpa": 60.1, "failures": [], "structure_from_the_learned_potential": {"cubic_cell_side_angstrom": 10.602, "positions_angstrom": {"Al": [[5.021, 8.593, 5.943], [0.487, 6.348, 2.013], [0.609, 1.085, 3.974], [3.367, 6.309, 0.897], [3.083, 3.52, 7.04], [6.344, 5.355, 2.656]], "B": [[2.601, 1.824, 2.797], [5.591, 7.135, 10.08], [2.916, 10.145, 10.364], [1.197, 10.56, 8.366], [9.553, 10.404, 1.625], [7.148, 0.016, 2.573], [6.275, 8.633, 3.533], [1.375, 0.199, 1.489], [2.272, 8.396, 1.319], [9.133, 2.512, 10.221]], "N": [[1.747, 7.11, 1.028], [2.888, 3.303, 2.926], [3.569, 8.325, 2.071], [2.431, 0.075, 9.098], [5.99, 9.673, 2.579], [2.439, 0.959, 3.943], [0.557, 2.956, 4.567], [4.339, 10.104, 0.105], [8.46, 10.116, 2.476], [4.541, 6.881, 6.619], [10.563, 4.78, 1.281], [5.769, 3.756, 1.907], [3.281, 1.746, 6.666], [0.452, 9.475, 7.777], [8.304, 3.215, 0.605], [2.658, 7.198, 4.724], [10.566, 7.553, 3.362], [2.326, 2.921, 8.802], [6.771, 5.084, 6.99], [6.076, 3.96, 9.775], [0.236, 4.013, 7.241], [6.822, 10.08, 9.328], [4.343, 5.832, 2.575], [0.626, 1.171, 7.711], [1.919, 9.692, 0.746], [4.419, 6.338, 10.034], [6.485, 7.105, 8.985], [10.48, 2.84, 9.879], [6.614, 8.309, 6.841], [7.072, 0.516, 5.494], [3.395, 4.3, 0.461], [2.888, 4.541, 5.541], [0.173, 0.163, 2.308], [2.055, 1.516, 1.488]], "O": [[10.28, 6.704, 8.152], [6.173, 1.48, 0.394], [6.888, 2.438, 7.589], [4.493, 4.194, 8.05], [8.477, 1.519, 9.571], [10.364, 0.052, 5.193], [8.712, 0.237, 7.557], [6.82, 3.153, 4.914], [8.74, 8.737, 8.768], [5.151, 7.985, 4.155], [9.411, 8.401, 6.156], [9.153, 2.202, 6.243], [5.834, 7.939, 0.589], [4.021, 9.968, 5.705], [6.937, 1.331, 2.916], [4.727, 1.373, 8.88], [8.933, 4.59, 5.294], [7.439, 8.214, 3.99], [2.174, 6.06, 7.497], [6.675, 5.639, 4.315], [0.352, 6.224, 5.752], [7.893, 5.634, 1.818], [1.308, 5.379, 3.499], [4.811, 1.635, 4.424], [9.432, 10.208, 0.213]], "Si": [[7.054, 8.623, 8.432], [1.013, 6.769, 4.405], [9.93, 8.22, 7.666], [5.54, 0.453, 9.921], [4.126, 4.127, 2.078], [3.621, 0.866, 5.223], [10.03, 3.476, 5.75], [10.244, 0.125, 6.827], [3.821, 7.279, 3.438], [4.946, 9.098, 1.36], [8.954, 4.604, 1.247], [7.777, 1.389, 6.672], [6.071, 6.687, 7.308], [3.198, 1.422, 8.33], [3.141, 6.161, 6.108], [7.299, 4.627, 5.369], [8.511, 10.49, 9.48], [0.66, 2.744, 8.379], [6.232, 3.832, 8.055], [0.598, 5.7, 7.261], [4.494, 4.677, 9.741], [6.414, 1.633, 4.44], [1.928, 3.977, 4.219], [6.56, 3.046, 0.568]], "Zr": [[9.257, 8.979, 4.125], [1.5, 3.276, 0.535]]}}, "structure_relaxed_by_dft": {"cubic_cell_side_angstrom": 10.6, "positions_angstrom": {"Al": [[5.02, 8.591, 5.941], [0.481, 6.342, 2.011], [0.606, 1.083, 3.97], [3.366, 6.312, 0.914], [3.11, 3.52, 7.044], [6.325, 5.358, 2.667]], "B": [[2.594, 1.816, 2.781], [5.602, 7.129, 10.093], [2.917, 10.144, 10.353], [1.2, 10.554, 8.353], [9.551, 10.388, 1.634], [7.146, 0.027, 2.563], [6.276, 8.653, 3.535], [1.366, 0.185, 1.485], [2.258, 8.387, 1.307], [9.145, 2.514, 10.229]], "N": [[1.734, 7.103, 1.012], [2.881, 3.296, 2.926], [3.561, 8.31, 2.065], [2.435, 0.07, 9.087], [5.98, 9.689, 2.582], [2.44, 0.943, 3.926], [0.562, 2.952, 4.571], [4.339, 10.094, 0.097], [8.452, 10.116, 2.466], [4.541, 6.881, 6.615], [10.553, 4.769, 1.292], [5.767, 3.753, 1.911], [3.286, 1.745, 6.652], [0.453, 9.475, 7.754], [8.309, 3.208, 0.62], [2.651, 7.202, 4.73], [10.57, 7.547, 3.358], [2.338, 2.927, 8.781], [6.779, 5.088, 6.994], [6.083, 3.951, 9.776], [0.209, 4.013, 7.245], [6.827, 10.082, 9.328], [4.334, 5.821, 2.59], [0.623, 1.177, 7.713], [1.918, 9.689, 0.736], [4.431, 6.333, 10.057], [6.487, 7.108, 8.991], [10.494, 2.853, 9.888], [6.609, 8.316, 6.841], [7.059, 0.533, 5.479], [3.406, 4.287, 0.465], [2.885, 4.542, 5.55], [0.18, 0.137, 2.327], [2.025, 1.513, 1.475]], "O": [[10.271, 6.704, 8.153], [6.179, 1.474, 0.391], [6.902, 2.441, 7.589], [4.509, 4.207, 8.045], [8.5, 1.525, 9.564], [10.355, 0.06, 5.187], [8.699, 0.235, 7.551], [6.788, 3.174, 4.901], [8.741, 8.739, 8.767], [5.142, 7.994, 4.152], [9.409, 8.384, 6.144], [9.16, 2.182, 6.237], [5.846, 7.933, 0.613], [4.016, 9.964, 5.704], [6.95, 1.348, 2.912], [4.731, 1.366, 8.866], [8.922, 4.574, 5.281], [7.441, 8.246, 4.003], [2.162, 6.067, 7.499], [6.662, 5.656, 4.321], [0.348, 6.193, 5.741], [7.876, 5.631, 1.831], [1.324, 5.376, 3.489], [4.801, 1.636, 4.397], [9.448, 10.207, 0.209]], "Si": [[7.056, 8.626, 8.432], [1.011, 6.765, 4.405], [9.93, 8.221, 7.657], [5.539, 0.449, 9.916], [4.125, 4.117, 2.08], [3.618, 0.864, 5.21], [10.026, 3.471, 5.748], [10.232, 0.146, 6.824], [3.814, 7.275, 3.445], [4.941, 9.096, 1.364], [8.944, 4.6, 1.279], [7.771, 1.387, 6.663], [6.07, 6.691, 7.31], [3.201, 1.417, 8.315], [3.134, 6.166, 6.115], [7.288, 4.638, 5.37], [8.513, 10.493, 9.488], [0.666, 2.747, 8.377], [6.245, 3.833, 8.059], [0.585, 5.695, 7.259], [4.504, 4.676, 9.751], [6.404, 1.647, 4.428], [1.933, 3.973, 4.228], [6.566, 3.042, 0.579]], "Zr": [[9.27, 8.983, 4.12], [1.501, 3.293, 0.547]]}}, "notes_on_the_results": {"known_limit": "Over the 6 cells of amorphous Si₅₉B₂₃Al₁₃Zr₅ oxynitride with 58% N, 4 of the 57 B atoms have only two neighbours. The learned potential's fast quench often leaves such atoms, so boron's coordination here, and the properties that depend on it, needn't be a real glass's."}, "run_times": ["melt and quench on the learned potential PET-MAD-S 1.6 (with VASP's single points, to correct its pressure), 6 runs (99 to 101 atoms): 6,514 to 7,002 s each on 4 vCPUs (AMD EPYC).", "r²SCAN+rVV10 relaxation in VASP, 6 runs (99 to 101 atoms): 324 to 497 s each on 16 vCPUs (AMD EPYC, Intel Xeon).", "r²SCAN response to a field in VASP, 4 runs (99 to 101 atoms): 1,039 to 1,261 s each on 16 vCPUs (AMD EPYC).", "r²SCAN+rVV10 force constants in VASP, 4 runs (99 to 101 atoms): 372 to 557 s each on 16 vCPUs (AMD EPYC, Intel Xeon).", "r²SCAN+rVV10 elastic constants in VASP, 6 runs (99 to 101 atoms): 569 to 746 s each on 16 vCPUs (AMD EPYC, Intel Xeon).", "HSE06 levels in VASP, 4 runs (99 to 101 atoms): 122 to 189 s each on 16 vCPUs (AMD EPYC).", "r²SCAN optical spectrum in VASP, 4 runs (99 to 101 atoms): 496 to 558 s each on 16 vCPUs (AMD EPYC)."]}